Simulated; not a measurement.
{"series": "Loss of NH2 from M(NH2) as a radical, in the gas", "what_changes": "the central atom, M", "about": "These values are gathered from the members' own records, and the series may have further members that aren't given here. A pair of members is compared in the methods that have both. The methods disagree on it if two put it in opposite orders, each by more than any stated margin, and it's otherwise too close to tell if one is within that margin. Signs are counted likewise. A percentage is null where the mean size is within the margin. Agreement between methods doesn't show that they're right.", "quantities": [{"quantity": "the reaction's enthalpy at 298 K, in kJ/mol", "methods_and_checks": [{"for": ["Li(NH2)", "Ga(NH2)", "In(NH2)"], "about": "Single points, in Gaussian bases, on PBE0-D3(BJ) structures, with shared vibrational and spin–orbit terms. CCSD(T) is in a triple-zeta basis, with MP2's correction to quadruple zeta. A member may never have been made. The check that follows covers only the members that are marked as within it. On 36 measured main-group bond enthalpies (nearly all to H, halogens or alkyls, and none of them to Ga or In), ωB97M-V is off by a mean of 10 kJ/mol (3.1%), and passes the marks that were set beforehand."}, {"for": ["Cu(NH2)", "Ag(NH2)"], "about": "Single points, in Gaussian bases, on PBE0-D3(BJ) structures, with shared vibrational and spin–orbit terms. CCSD(T) is in a triple-zeta basis, with MP2's correction to quadruple zeta. A member may never have been made. The check that follows covers only the members that are marked as within it. On 30 measured transition metals' bond enthalpies (nearly all to F, Cl or methyl, and none of them to Zr or Hf), ωB97M-V is off by a mean of 18 kJ/mol (4.8%), and passes the marks that were set beforehand."}], "members": [{"member": "Li(NH2)", "ωB97M-V": 309.4, "PBE0-D3(BJ)": 282.5, "r²SCAN-D4": 281.9, "ωB97M(2)": 301.6, "CCSD(T)": 304.1}, {"member": "Cu(NH2)", "note": "The DFT code warned of Cu in CCSD(T) (reference not lowest), so that method's value is less sure.", "ωB97M-V": 257.2, "PBE0-D3(BJ)": 239.7, "r²SCAN-D4": 258.8, "ωB97M(2)": 264.9, "CCSD(T)": 262.1}, {"member": "Ag(NH2)", "ωB97M-V": 188.2, "PBE0-D3(BJ)": 170.3, "r²SCAN-D4": 176.7, "ωB97M(2)": 185.3, "CCSD(T)": 183.8}, {"member": "Ga(NH2)", "ωB97M-V": 358.9, "PBE0-D3(BJ)": 350.0, "r²SCAN-D4": 349.2, "ωB97M(2)": 364.8, "CCSD(T)": 357.8}, {"member": "In(NH2)", "note": "In has a degenerate ground state, whose spin–orbit lowering (about 19 kJ/mol to first order) is treated only roughly, and may be missed in part or wholly. Every method shares that error.", "ωB97M-V": 298.5, "PBE0-D3(BJ)": 289.7, "r²SCAN-D4": 288.1, "ωB97M(2)": 303.1, "CCSD(T)": 296.3}], "agreement": {"margin": 4.0, "all methods": {"on_each_member's_sign": {"agree": 5, "disagree": 0}, "on_each_pair's_order": {"agree": 9, "disagree": 1}}, "PBE0-D3(BJ) against ωB97M-V": {"on_each_member's_sign": {"agree": 5, "disagree": 0}, "on_each_pair's_order": {"agree": 9, "disagree": 1}, "mean_difference": -16.0, "mean_absolute_difference_as_percent_of_the_mean_size": 5.7, "mean_absolute_difference_in_changes_between_members_as_percent_of_their_mean_size": 11.5}, "r²SCAN-D4 against ωB97M-V": {"on_each_member's_sign": {"agree": 5, "disagree": 0}, "on_each_pair's_order": {"agree": 9, "disagree": 1}, "mean_difference": -11.5, "mean_absolute_difference_as_percent_of_the_mean_size": 4.3, "mean_absolute_difference_in_changes_between_members_as_percent_of_their_mean_size": 15.2}, "ωB97M(2) against ωB97M-V": {"on_each_member's_sign": {"agree": 5, "disagree": 0}, "on_each_pair's_order": {"agree": 9, "disagree": 0, "too_close_to_tell": 1}, "mean_difference": 1.5, "mean_absolute_difference_as_percent_of_the_mean_size": 2.0, "mean_absolute_difference_in_changes_between_members_as_percent_of_their_mean_size": 10.1}, "CCSD(T) against ωB97M-V": {"on_each_member's_sign": {"agree": 5, "disagree": 0}, "on_each_pair's_order": {"agree": 10, "disagree": 0}, "mean_difference": -1.62, "mean_absolute_difference_as_percent_of_the_mean_size": 1.3, "mean_absolute_difference_in_changes_between_members_as_percent_of_their_mean_size": 6.0}}}, {"quantity": "the length of the bond that breaks, in Å", "methods_and_checks": ["Relaxed in PBE0-D3(BJ), in the DFT code. On 33 measured gas-phase bond lengths, PBE0-D3(BJ) is off by a mean of 0.009 Å (0.5%), and passes the marks that were set beforehand."], "members": [{"member": "Li(NH2)", "PBE0-D3(BJ)": 1.728}, {"member": "Cu(NH2)", "PBE0-D3(BJ)": 1.804}, {"member": "Ag(NH2)", "PBE0-D3(BJ)": 2.05}, {"member": "Ga(NH2)", "PBE0-D3(BJ)": 1.865}, {"member": "In(NH2)", "PBE0-D3(BJ)": 2.075}]}]}